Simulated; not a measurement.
{"material": "amorphous Hf₉₃Al₇ oxynitride with 50% N", "nominal_atomic_percent": {"Al": 2.72, "Hf": 36.16, "N": 30.56, "O": 30.56}, "how_its_cells_were_made": "The learned potential PET-MAD-S 1.6 cooled 6 melts of about 100 atoms (starting temperature 4400 to 4500 K) at 98 to 99 K/ps, with its pressure corrected to DFT's, to 45% of their starting temperature, and then to 300 K in a few ps. VASP, in r²SCAN+rVV10 without spin, then relaxed each glass's atoms and volume at 0 K. Springs kept the hot anions from pairing. So fast a quench leaves more disorder than a real glass has, and the composition may really crystallise or unmix.", "remarks": ["Some of these results are doubtful; see the notes after them."], "cell": "Number 3 of 5. One cell's values scatter about the glass's.", "atoms_in_the_cell": {"Al": 3, "Hf": 36, "N": 31, "O": 30}, "structure": {"method": "A learned potential's quench, last relaxed in r²SCAN+rVV10 by our DFT code.", "cubic_cell_side_angstrom": 10.859, "positions_angstrom": {"Al": [[8.93, 5.17, 3.46], [9.76, 6.52, 6.2], [4.4, 2.93, 7.41]], "Hf": [[5.33, 0.15, 6.64], [7.87, 8.06, 2.92], [5.14, 8.41, 8.52], [0.35, 9.21, 6.51], [6.08, 5.34, 2.99], [1.94, 6.8, 9.27], [2.15, 3.1, 9.74], [6.67, 2.99, 5.16], [1.42, 4.6, 6.54], [3.63, 3.0, 4.14], [2.76, 10.81, 3.96], [4.29, 0.52, 9.73], [4.15, 5.95, 6.0], [8.29, 2.43, 2.45], [0.51, 4.32, 1.52], [5.04, 2.45, 1.4], [7.25, 8.08, 6.03], [4.71, 8.28, 3.63], [6.86, 5.49, 7.88], [9.46, 8.04, 8.88], [8.51, 10.84, 7.42], [9.45, 3.46, 7.65], [7.14, 10.11, 0.37], [4.5, 5.62, 0.04], [10.11, 7.21, 1.1], [1.19, 1.57, 7.2], [1.2, 7.93, 3.73], [4.13, 8.74, 0.72], [2.89, 5.59, 2.99], [10.1, 1.69, 10.23], [10.02, 10.49, 2.28], [6.95, 2.48, 9.64], [7.87, 5.28, 0.01], [6.56, 10.82, 3.64], [0.33, 2.34, 4.04], [1.82, 0.92, 1.1]], "N": [[8.07, 4.3, 9.08], [0.27, 2.76, 8.68], [8.54, 1.68, 8.6], [6.11, 4.1, 0.47], [0.99, 0.49, 2.97], [10.64, 0.18, 7.19], [3.67, 7.54, 9.91], [10.02, 3.77, 2.93], [4.82, 10.17, 4.7], [2.52, 5.06, 10.3], [0.81, 2.63, 0.39], [7.54, 4.04, 3.63], [3.27, 7.03, 4.41], [4.31, 4.16, 2.47], [10.32, 8.49, 2.9], [6.14, 1.11, 0.12], [10.79, 0.11, 0.46], [2.65, 4.58, 4.99], [6.05, 9.31, 2.14], [8.11, 6.18, 2.05], [6.31, 7.14, 4.12], [5.61, 7.09, 6.93], [4.47, 6.78, 1.76], [6.25, 1.93, 3.23], [0.07, 3.03, 5.97], [6.66, 9.62, 7.28], [3.5, 2.1, 0.06], [5.51, 9.48, 10.22], [8.35, 6.88, 7.42], [5.42, 1.71, 8.32], [1.06, 6.29, 2.29]], "O": [[8.03, 0.34, 2.0], [7.17, 0.99, 5.82], [9.24, 8.96, 6.58], [5.08, 4.52, 7.46], [1.81, 3.41, 2.94], [7.87, 9.43, 4.43], [9.46, 1.29, 3.68], [8.91, 6.43, 4.69], [8.66, 8.9, 1.17], [2.23, 1.54, 5.19], [2.58, 6.18, 7.39], [0.37, 7.27, 5.48], [4.72, 2.22, 5.79], [9.98, 5.21, 0.43], [4.07, 9.97, 7.89], [8.63, 2.62, 0.44], [5.28, 4.55, 4.82], [8.56, 9.79, 9.28], [1.72, 9.49, 5.09], [0.58, 8.1, 8.08], [2.93, 9.12, 2.66], [7.77, 4.02, 6.48], [8.6, 7.1, 10.32], [3.6, 1.35, 2.71], [0.34, 7.58, 10.38], [2.54, 1.13, 8.66], [2.68, 3.37, 7.58], [2.99, 10.31, 0.22], [6.13, 6.25, 9.7], [10.5, 5.33, 7.29]]}}, "density": {"method": "The volume that VASP's r²SCAN+rVV10 gave after the learned potential's quench.", "known_error": "It was 4% from the measured density (root mean square) in 45 oxide glasses and dense films.", "g_per_cm3": 9.62}, "thermal_conductivity": {"method": "Calculated by the harmonic theory of Allen and Feldman, in r²SCAN+rVV10 without spin, by our plane-wave PAW DFT code. That relaxed the cell's atoms again at its volume, to 0.003 eV/Å, and found its force constants by perturbation theory, at 500 eV and Γ. They were interpolated to 4×4×4 wavevectors, with the long-ranged forces of the Born charges. A mode's diffusivity sums its couplings to the others by the heat flux, and we gave that sum's delta function a Gaussian's standard deviation of 1.1 meV, which is four spacings of the lower half of the modes. The modes have Bose–Einstein statistics, and the structure is frozen at every temperature. Anharmonicity, the long free paths of sound waves, any electrons' heat and a film's interfaces are left out.", "known_error": "It usually reads low, and it failed its check on films. For about 55 bulk oxide glasses at room temperature, it gave a median 0.8 of the measured value, and 0.65 to 1.1 for eight in ten. About a quarter of those were measured as diffusivities, which we multiplied by our own heat capacities. For 19 oxide and nitride films the median was 0.8 too, but that range was 0.5 to 1.6, and it predicted the changes between one laboratory's films no better than assuming none. In–Zn and In–Ga–Zn oxides read 0.45 to 0.75, and no oxide of Hf or Zr could be checked. Other temperatures are nearly unchecked, and the cold values can be much lower still, as Si₃N₄'s was at 100 K.", "at_300_k_w_per_m_k": 0.787, "along_x_y_and_z_at_300_k_w_per_m_k": [0.777, 0.773, 0.811], "by_temperature_w_per_m_k": {"100 K": 0.392, "150 K": 0.531, "200 K": 0.641, "250 K": 0.725, "300 K": 0.787, "400 K": 0.866, "500 K": 0.911, "600 K": 0.938}}, "dielectric_response": {"method": "Perturbation theory in r²SCAN+rVV10 by our DFT code, on a shifted 2×2×2 mesh, with the ions' part from the harmonic modes at Γ. One soft mode can dominate that part in a cell.", "known_error": "These weren't themselves checked against measurements. In 356 oxide cells both constants were a median 2% above those of a method in VASP, whose static constant erred by about 25% against measured oxides. That one was 1.6 to 1.8 times too high for five of nine films with much La or Zr, and only 0.4 to 0.6 of the four highest measured constants, those of Nb₂O₅, SrTa₂O₆, LaLuO₃ and a bismuth borate.", "electronic_dielectric_constant": 5.88, "static_dielectric_constant": 25.1, "mean_born_charges_e": {"Al": 2.92, "Hf": 4.82, "N": -3.3, "O": -2.66}}, "notes_on_the_results": {"remarks": ["1 of the 6 melts ended with crystallites or stacked layers, and is left out."]}, "run_times": ["r²SCAN+rVV10 relaxation, perturbation theory with a field and Allen–Feldman sums in our DFT code (100 atoms): 1,004 s on 16 vCPUs (AMD EPYC)."]}